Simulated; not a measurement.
{"material": "amorphous SiO₂/largely crystalline HfO₂ with an oxide layer of 50% Nb and 50% Ti", "family": "dipole layers between amorphous silica and largely crystalline hafnia", "design": {"dopant": "Nb", "codopant": "Ti", "share": 50}, "added_cations_1e14_per_cm2": {"Nb": 3.63, "Ti": 3.63}, "method": "Learned potentials made this structure. NEP89 quenched the two films, and PET-MAD relaxed them, and then, with every mass set to 25 u, melted the middle of the stack at 5000 K, held it at 3200 K for 4.5 ps, cooled it to 1400 K in 9 ps and then to 100 K, and relaxed it. r²SCAN at 500 eV (PAW, Γ point, dipole correction) then relaxed it for up to 12 steps, towards 0.12 eV/Å. Atoms tagged 0 stayed where the potentials put them, and those tagged 2 moved as one body. The undoped stacks' and crystalline oxides' values were calculated beforehand in the DFT code, with the same PAW files. A threshold shift is the vacuum step of a blank, which is the same stack with a layer of HfO₂, less this stack's.", "check_against_measurements": "This method missed its check: for six elements, differences between mean shifts were 0.32 V off, where 0.25 was allowed and predicting no change gives 0.44. That supports a large change's direction, and not its size. The other quantities are unchecked. No measured shift was compared for Nb. Measured with Ti alone, in other stacks: about +0.25 V for 1 nm of its oxide (Maeng et al., Applied Physics Letters 96, 082905, 2010).", "limits": "There is no silicon channel, gate metal or fixed charge, and the layer was put at the interface by hand. The potentials have no explicit long-range electrostatics. PET-MAD's energies favour large dipoles more than r²SCAN's do, so it probably exaggerates differences between layers. The slab's free faces can set its gap. The melt's height is fixed by an assumed volume for each oxide, which the added thickness mostly repeats.", "note": "This is one small glass. Its step scatters from glass to glass by 0.6 to 1.2 V, depending on the layer, so only the mean of many is a prediction. A state's shares are as the DFT code divides it among the atoms, and another division would give other shares.", "zero_of_the_shifts": "The blank only adds HfO₂ to HfO₂, which should shift nothing, yet its vacuum step lies 0.26 ± 0.05 V from that of the stack with no layer, for an unknown cause. So the zero of these shifts is unsure by about that much, and those from the blank were mostly more negative than the measured ones. This layer's mean shift is negative from the blank and positive from the stack with no layer, so the calculation doesn't show which way it moves a threshold.", "threshold_shift_of_all_cells_V": {"mean": -0.101, "standard_error": 0.06, "cells": 127, "mean_from_the_stack_with_no_layer": 0.162}, "r2SCAN": {"vacuum_step_hafnia_less_silica_eV": -1.685, "slab_gap_eV": 3.263, "highest_filled_state_shares": {"O": 0.96, "Si": 0.0, "Hf": 0.04, "Ti": 0.0, "Nb": 0.0}, "lowest_empty_state_shares": {"O": 0.19, "Si": 0.0, "Hf": 0.02, "Ti": 0.76, "Nb": 0.02}, "threshold_shift_V": 0.27, "largest_force_left_eV_per_angstrom": 0.804, "dopants": {"Nb": {"effective_coordination_number": 4.37, "oxygen_bond_angstrom": 1.901, "share_of_its_oxygens_on_Si": 0.39, "share_of_its_oxygens_on_Hf": 0.33}, "Ti": {"effective_coordination_number": 4.65, "oxygen_bond_angstrom": 1.898, "share_of_its_oxygens_on_Si": 0.21, "share_of_its_oxygens_on_Hf": 0.53}}, "Si_O_Si_bridges": 42, "oxygens_on_one_Si": 12, "O_O_bonds": 0}, "structure_from_the_learned_potentials": {"cell_angstrom": [10.5, 10.5, 29.0], "elements": "O O O O O Si Si O Si Si Si O Si Si O O O Si O Si Si O O Si Si Si O O O O O Si O O O O O O O O Si O O O Si O O O O O O O O Si O O O Si Si O Si Si Si O Si O Si O O O O O Hf O O O Hf O Hf O O O O O O O Hf O O O Hf Hf O O O O Hf O O O O O O Hf Hf O Hf O Hf O O Hf O O Hf Hf O O Hf O Hf O Hf O Hf O Hf O O Hf O Hf O O Hf O O O O O O O Hf Hf Ti O O Nb O O Nb O O O Nb O Ti O O O Ti O O Nb O Ti O O O O", "tags": "10101100000011110010110100110001001100111010000101011100101101001011011021122222121211221221222121211111111222211122211221121112221212122121121111111111111111111111111111", "positions_angstrom": [[8.411, 9.451, 15.752], [6.463, 9.793, 5.106], [9.59, 1.166, 14.999], [7.145, 3.904, 5.487], [5.027, 3.843, 10.782], [9.382, 0.824, 8.878], [5.062, 9.721, 5.944], [4.737, 3.018, 6.03], [2.286, 0.317, 6.024], [1.471, 7.931, 7.293], [6.609, 5.971, 8.38], [3.157, 4.156, 7.76], [3.391, 6.856, 10.982], [8.718, 4.423, 11.784], [1.36, 8.294, 8.9], [4.168, 0.837, 14.552], [5.326, 6.929, 8.005], [5.747, 4.28, 6.222], [1.428, 9.503, 11.366], [3.699, 2.698, 7.22], [9.047, 10.199, 14.434], [3.668, 1.67, 11.143], [3.79, 0.089, 5.388], [3.584, 3.263, 11.281], [8.681, 3.822, 6.055], [6.807, 9.943, 8.374], [10.236, 10.182, 9.62], [5.075, 0.099, 9.907], [4.597, 8.189, 5.835], [6.177, 4.528, 7.773], [0.676, 4.201, 8.399], [3.839, 1.055, 9.632], [8.748, 3.639, 7.675], [8.982, 10.395, 5.167], [8.843, 2.91, 12.371], [6.662, 5.881, 9.956], [1.889, 9.407, 6.736], [8.011, 6.479, 7.659], [9.793, 2.213, 9.584], [7.756, 0.673, 8.906], [2.191, 4.561, 9.016], [4.516, 2.015, 8.439], [10.102, 9.412, 13.516], [9.978, 0.842, 7.384], [9.97, 1.032, 5.768], [5.452, 10.163, 7.484], [8.366, 7.775, 5.344], [2.362, 3.527, 10.237], [2.732, 6.909, 7.041], [2.423, 9.552, 14.109], [0.962, 0.732, 5.16], [6.605, 1.631, 15.568], [2.45, 0.254, 9.286], [1.282, 9.693, 9.756], [9.45, 2.54, 5.408], [2.49, 1.681, 6.898], [4.075, 8.233, 10.429], [7.912, 9.303, 5.685], [5.364, 9.214, 10.672], [6.63, 8.869, 9.659], [9.066, 6.73, 6.399], [5.871, 5.168, 11.17], [4.341, 6.862, 6.695], [4.889, 5.607, 5.79], [3.114, 4.369, 14.215], [9.337, 5.275, 5.717], [9.726, 3.7, 8.972], [5.532, 9.57, 12.255], [0.046, 7.358, 6.729], [2.715, 5.958, 9.749], [9.163, 4.583, 10.227], [7.828, 9.237, 7.319], [9.622, 9.283, 22.354], [9.836, 5.823, 20.249], [1.689, 3.998, 14.897], [0.235, 0.533, 22.074], [6.953, 7.532, 23.445], [5.802, 2.282, 23.884], [4.363, 2.281, 22.364], [2.994, 9.274, 23.826], [9.382, 9.257, 20.226], [0.55, 5.783, 23.89], [0.13, 3.024, 17.592], [5.803, 5.786, 23.884], [3.306, 5.935, 14.488], [2.853, 0.328, 18.699], [6.954, 4.033, 23.45], [2.993, 5.777, 23.838], [4.518, 9.212, 20.107], [0.235, 4.031, 22.077], [9.619, 2.283, 22.356], [1.068, 7.867, 17.198], [2.957, 0.531, 21.879], [5.482, 4.031, 22.068], [2.994, 2.273, 23.843], [3.626, 3.483, 17.685], [9.621, 5.783, 22.353], [9.472, 2.306, 20.271], [0.55, 2.28, 23.894], [6.991, 6.93, 19.519], [0.966, 9.8, 16.447], [1.619, 4.338, 19.182], [6.743, 0.403, 19.108], [4.742, 0.579, 19.341], [6.883, 0.103, 16.895], [8.264, 7.127, 14.461], [0.077, 1.078, 16.851], [5.484, 7.529, 22.058], [4.365, 5.779, 22.363], [2.96, 7.519, 21.878], [8.241, 2.286, 23.822], [8.714, 0.578, 19.63], [1.592, 8.336, 19.044], [4.344, 5.806, 20.19], [1.702, 7.528, 23.463], [1.7, 4.028, 23.47], [8.21, 4.033, 21.865], [6.286, 3.652, 17.167], [3.014, 10.497, 15.944], [8.21, 0.537, 21.865], [6.951, 0.533, 23.447], [8.63, 0.914, 17.614], [5.192, 7.41, 19.194], [8.241, 9.283, 23.814], [3.506, 4.104, 19.618], [8.551, 4.416, 18.383], [8.855, 7.38, 19.552], [2.958, 4.02, 21.886], [0.551, 9.28, 23.891], [4.367, 9.279, 22.356], [6.41, 8.67, 17.516], [1.702, 0.529, 23.465], [7.904, 3.826, 14.923], [0.238, 7.533, 22.069], [10.116, 3.986, 19.43], [5.802, 9.283, 23.877], [8.242, 5.786, 23.817], [9.706, 7.589, 17.792], [8.212, 7.53, 21.862], [1.999, 6.04, 16.9], [4.343, 2.339, 20.211], [5.48, 0.533, 22.062], [1.782, 3.916, 16.876], [1.62, 10.046, 19.902], [7.882, 4.583, 16.735], [3.158, 3.864, 12.694], [9.709, 5.34, 12.698], [7.798, 2.3, 13.855], [6.174, 2.068, 13.075], [0.233, 0.488, 18.906], [9.792, 6.083, 14.451], [7.156, 4.837, 12.111], [6.003, 9.614, 15.17], [0.693, 7.299, 14.571], [1.341, 8.637, 13.05], [2.273, 7.179, 12.12], [3.754, 6.79, 16.072], [4.596, 6.402, 17.624], [4.325, 3.633, 15.049], [9.771, 5.17, 16.019], [5.686, 0.234, 13.715], [3.143, 8.472, 16.491], [1.984, 1.702, 16.334], [6.916, 7.812, 15.762], [7.806, 0.25, 13.53], [5.103, 2.671, 16.34], [4.697, 6.151, 11.702], [5.384, 7.156, 15.109], [4.857, 0.834, 17.262], [7.31, 6.252, 16.775]]}, "structure_after_r2SCAN": {"cell_angstrom": [10.5, 10.5, 29.0], "elements": "O O O O O Si Si O Si Si Si O Si Si O O O Si O Si Si O O Si Si Si O O O O O Si O O O O O O O O Si O O O Si O O O O O O O O Si O O O Si Si O Si Si Si O Si O Si O O O O O Hf O O O Hf O Hf O O O O O O O Hf O O O Hf Hf O O O O Hf O O O O O O Hf Hf O Hf O Hf O O Hf O O Hf Hf O O Hf O Hf O Hf O Hf O Hf O O Hf O Hf O O Hf O O O O O O O Hf Hf Ti O O Nb O O Nb O O O Nb O Ti O O O Ti O O Nb O Ti O O O O", "tags": "10101100000011110010110100110001001100111010000101011100101101001011011021122222121211221221222121211111111222211122211221121112221212122121121111111111111111111111111111", "positions_angstrom": [[8.538, 8.982, 15.506], [6.463, 9.793, 5.106], [9.798, 0.68, 14.777], [7.145, 3.904, 5.487], [5.091, 3.712, 10.787], [9.418, 0.789, 8.891], [5.062, 9.721, 5.944], [4.737, 3.018, 6.03], [2.286, 0.317, 6.024], [1.471, 7.931, 7.293], [6.609, 5.971, 8.38], [3.157, 4.156, 7.76], [3.472, 6.726, 10.91], [8.779, 4.244, 11.738], [1.356, 8.244, 8.9], [4.4, 0.664, 14.632], [5.326, 6.929, 8.005], [5.747, 4.28, 6.222], [1.583, 9.389, 11.355], [3.699, 2.698, 7.22], [9.166, 9.762, 14.218], [3.685, 1.541, 11.069], [3.79, 0.089, 5.388], [3.628, 3.125, 11.203], [8.681, 3.822, 6.055], [6.807, 9.943, 8.374], [10.299, 10.173, 9.656], [5.13, 0.009, 9.866], [4.597, 8.189, 5.835], [6.177, 4.528, 7.773], [0.676, 4.201, 8.399], [3.882, 0.956, 9.566], [8.748, 3.639, 7.675], [8.982, 10.395, 5.167], [8.835, 2.665, 12.149], [6.675, 5.825, 9.953], [1.889, 9.407, 6.736], [8.011, 6.479, 7.659], [9.849, 2.188, 9.557], [7.788, 0.638, 8.942], [2.186, 4.515, 9.0], [4.516, 2.015, 8.439], [10.209, 8.933, 13.34], [9.978, 0.842, 7.384], [9.97, 1.032, 5.768], [5.452, 10.163, 7.484], [8.366, 7.775, 5.344], [2.404, 3.464, 10.194], [2.732, 6.909, 7.041], [2.685, 9.237, 14.027], [0.962, 0.732, 5.16], [6.862, 1.106, 15.365], [2.502, 0.15, 9.222], [1.326, 9.632, 9.762], [9.45, 2.54, 5.408], [2.49, 1.681, 6.898], [4.113, 8.122, 10.378], [7.912, 9.303, 5.685], [5.409, 9.093, 10.598], [6.674, 8.79, 9.596], [9.066, 6.73, 6.399], [5.938, 5.047, 11.157], [4.341, 6.862, 6.695], [4.889, 5.607, 5.79], [2.988, 4.156, 14.094], [9.337, 5.275, 5.717], [9.737, 3.668, 8.951], [5.594, 9.37, 12.181], [0.046, 7.358, 6.729], [2.759, 5.897, 9.687], [9.156, 4.539, 10.189], [7.828, 9.237, 7.319], [10.002, 8.653, 22.118], [10.119, 5.198, 19.968], [1.5, 3.914, 14.724], [0.615, -0.096, 21.839], [7.333, 6.903, 23.209], [6.182, 1.653, 23.648], [4.743, 1.652, 22.129], [3.374, 8.645, 23.591], [9.79, 8.693, 20.008], [0.93, 5.154, 23.654], [0.306, 2.561, 17.275], [6.183, 5.157, 23.648], [3.374, 5.681, 14.257], [3.157, -0.316, 18.415], [7.334, 3.404, 23.214], [3.373, 5.148, 23.602], [4.851, 8.598, 19.896], [0.615, 3.402, 21.842], [9.999, 1.654, 22.121], [1.276, 7.346, 16.908], [3.337, -0.098, 21.643], [5.862, 3.402, 21.832], [3.374, 1.644, 23.607], [3.923, 2.854, 17.57], [10.001, 5.154, 22.117], [9.796, 1.698, 20.043], [0.93, 1.651, 23.658], [7.308, 6.424, 19.331], [1.232, 9.336, 16.274], [1.868, 3.688, 18.916], [7.032, -0.159, 18.935], [5.028, -0.016, 19.157], [7.096, -0.389, 16.722], [8.576, 6.576, 14.433], [0.29, 0.6, 16.617], [5.864, 6.9, 21.823], [4.745, 5.15, 22.128], [3.34, 6.89, 21.643], [8.621, 1.657, 23.586], [9.014, -0.016, 19.407], [1.834, 7.778, 18.794], [4.696, 5.166, 19.958], [2.082, 6.899, 23.228], [2.08, 3.398, 23.234], [8.59, 3.403, 21.629], [6.356, 3.27, 16.606], [3.26, 10.035, 15.928], [8.59, -0.092, 21.629], [7.331, -0.096, 23.212], [8.888, 0.357, 17.407], [5.501, 6.826, 18.964], [8.621, 8.654, 23.579], [3.751, 3.499, 19.466], [8.59, 3.662, 18.209], [9.176, 6.821, 19.364], [3.338, 3.391, 21.65], [0.931, 8.651, 23.655], [4.747, 8.65, 22.12], [6.612, 8.168, 17.328], [2.082, -0.1, 23.23], [8.322, 3.341, 14.789], [0.618, 6.904, 21.834], [10.28, 3.378, 19.111], [6.182, 8.653, 23.642], [8.622, 5.157, 23.581], [9.942, 7.184, 17.606], [8.592, 6.901, 21.626], [2.285, 5.542, 16.751], [4.653, 1.739, 20.009], [5.86, -0.096, 21.827], [2.099, 3.407, 16.707], [1.865, 9.465, 19.636], [8.073, 4.116, 16.552], [3.154, 3.581, 12.644], [9.892, 4.981, 12.657], [8.015, 1.872, 13.675], [6.318, 1.773, 13.03], [0.537, -0.013, 18.655], [10.157, 5.547, 14.464], [7.234, 4.714, 12.085], [6.102, 9.134, 15.01], [0.899, 6.95, 14.607], [1.513, 8.395, 12.971], [2.307, 6.937, 12.031], [4.008, 6.329, 15.89], [4.856, 5.85, 17.41], [3.931, 3.348, 15.146], [9.913, 4.85, 16.119], [5.854, -0.096, 13.705], [3.416, 7.993, 16.345], [2.197, 1.256, 16.169], [7.16, 7.285, 15.584], [7.951, -0.159, 13.302], [5.138, 2.167, 16.061], [4.739, 6.016, 11.666], [5.653, 6.579, 14.897], [5.139, 0.377, 17.124], [7.523, 5.81, 16.712]]}, "run_times": ["melt and quench of 2 cells with the learned potential PET-MAD, 64 runs (170 atoms): 3,146 to 6,176 s each on 4 vCPUs (AMD EPYC, Intel Xeon).", "r²SCAN relaxation, 128 runs (170 atoms): 121 to 944 s each on 16 vCPUs (AMD EPYC, Intel Xeon).", "HSE06 single point, 4 runs (170 atoms): 525 to 1,645 s each on 16 vCPUs (AMD EPYC, Intel Xeon)."]}